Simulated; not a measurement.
{"formula": "LaNiRhSnP", "space_group": "P4/nmm", "property": "Bader charges", "method": {"name": "r²SCAN, with Bader's analysis of the density", "program": "our DFT code", "known_error": "In our tests on over 100 crystals, our DFT code's and VASP's mean charges of an element differed by 0.01 e in the median, and by about 0.3 e at most, in perchlorates, where our DFT code's match a calculation with all the electrons."}, "notes": ["A Bader charge is not an oxidation state: in a salt it's usually smaller, and in an alloy it also counts how the atoms share the space.", "Our own script averages the atoms' charges, and gives any maximum of the density on a bond between two like atoms of a non-metal or metalloid to those atoms.", "Electrons between the atoms, as in an electride, count as an atom's unless the density has a maximum there.", "The values leave out spin–orbit coupling."], "structure": {"origin_choice": 2, "cell": {"a": 4.234, "c": 10.281}, "sites": [["La", "2c", 0.25, 0.25, 0.2163], ["Ni", "2a", 0.75, 0.25, 0], ["Rh", "2c", 0.25, 0.25, 0.662], ["Sn", "2b", 0.75, 0.25, 0.5], ["P", "2c", 0.25, 0.25, 0.8902]], "relaxed_in": "r²SCAN", "starting_structure": "a calculated one from the Open Quantum Materials Database"}, "values": {"mean_charges_e": {"La": 1.58, "Ni": -0.03, "Rh": -0.98, "Sn": 0.26, "P": -0.82}, "mean_basin_volumes_Å3": {"La": 20.5, "Ni": 12.7, "Rh": 20.9, "Sn": 19.9, "P": 18.0}}, "ground_state": {"method": "r²SCAN", "program": "our DFT code", "energy_above_hull_meV_per_atom": 45, "magnetic_order": "none"}, "run_times": {"this_property": ["Our DFT code, r²SCAN single point with Bader charges (10 atoms, 486 k-points): 49 s on 4 vCPUs (Intel Xeon)."]}}